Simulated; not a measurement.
{"formula": "NiIrO4", "space_group": "I4_1md", "property": "Bader charges", "method": {"name": "r²SCAN+U (U = 2.4 eV on Ni), with Bader's analysis of the density", "program": "our DFT code", "known_error": "In our tests on over 100 crystals, our DFT code's and VASP's mean charges of an element differed by 0.01 e in the median, and by about 0.3 e at most, in perchlorates, where our DFT code's match a calculation with all the electrons."}, "notes": ["A Bader charge is not an oxidation state: in a salt it's usually smaller, and in an alloy it also counts how the atoms share the space.", "Our own script averages the atoms' charges, and gives any maximum of the density on a bond between two like atoms of a non-metal or metalloid to those atoms.", "Electrons between the atoms, as in an electride, count as an atom's unless the density has a maximum there.", "The values leave out spin–orbit coupling.", "The remaining notes are on the crystal's structure and ground state.", "r²SCAN+U can choose the wrong magnetic order, or give one to a crystal that really has none."], "caution": "The crystal's structure or ground state is in some doubt; see the notes after the results.", "structure": {"cell": {"a": 6.277, "c": 6.155}, "sites": [["Ni", "4a", 0, 0, 0], ["Ir", "4a", 0, 0, 0.4867], ["O", "8b", 0, 0.1966, 0.2486], ["O", "8b", 0, 0.1964, 0.736]], "relaxed_in": "r²SCAN+U (U = 2.4 eV on Ni)", "starting_structure": "a calculated one from the Alexandria database"}, "values": {"mean_charges_e": {"Ni": 1.47, "Ir": 2.16, "O": -0.91}, "mean_basin_volumes_Å3": {"Ni": 7.9, "Ir": 10.9, "O": 10.5}}, "ground_state": {"method": "r²SCAN+U", "program": "our DFT code", "energy_above_hull_meV_per_atom": 14, "magnetic_order": "ferromagnetic"}, "notes_on_the_results": {"notes": ["The remaining notes are on the crystal's structure and ground state.", "The crystal lies 14 meV per atom above another structure of this formula, one from OQMD in space group Cmmm.", "The crystal comes out as a metal with its U, which suits insulators: a U favours moments, and an order of charges or orbitals that would open a gap can be missed."]}, "run_times": {"this_property": ["Our DFT code, r²SCAN+U single point with Bader charges (12 atoms, 768 k-points, spin-polarised): 38 s on 16 vCPUs (AMD EPYC)."]}}